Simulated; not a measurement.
{"formula": "Sr2Cu7Al12", "space_group": "P-3", "property": "Bader charges", "method": {"name": "r²SCAN, with Bader's analysis of the density", "program": "our DFT code", "known_error": "In our tests on over 100 crystals, our DFT code's and VASP's mean charges of an element differed by 0.01 e in the median, and by about 0.3 e at most, in perchlorates, where our DFT code's match a calculation with all the electrons."}, "notes": ["Sites are numbered by element in the order of the structure's list, and are given only where an element's atoms differ by 0.05 e or more.", "A Bader charge is not an oxidation state: in a salt it's usually smaller, and in an alloy it also counts how the atoms share the space.", "Our own script averages the atoms' charges, and gives any maximum of the density on a bond between two like atoms of a non-metal or metalloid to those atoms.", "Electrons between the atoms, as in an electride, count as an atom's unless the density has a maximum there."], "structure": {"cell": {"a": 10.09, "c": 3.992}, "sites": [["Sr", "2d", "1/3", "2/3", 0.244], ["Cu", "1a", 0, 0, 0], ["Cu", "6g", 0.1124, 0.4028, 0.7438], ["Al", "6g", 0.0497, 0.6191, 0.7487], ["Al", "6g", 0.1182, 0.8538, 0.2418]], "relaxed_in": "r²SCAN", "starting_structure": "a calculated one from the Alexandria database"}, "values": {"mean_charges_e": {"Sr": 1.31, "Cu": -2.33, "Al": 1.14}, "charges_of_unlike_sites_e": {"Cu1": -1.88, "Cu2": -2.41, "Al1": 1.04, "Al2": 1.25}, "mean_basin_volumes_Å3": {"Sr": 17.8, "Cu": 25.3, "Al": 11.6}}, "ground_state": {"method": "r²SCAN", "program": "our DFT code", "energy_above_hull_meV_per_atom": 88, "magnetic_order": "none"}, "run_times": {"this_property": ["Our DFT code, r²SCAN single point with Bader charges (21 atoms, 300 k-points): 46 s on 16 vCPUs (Intel Xeon)."]}}